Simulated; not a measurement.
{"formula": "BiInAl2S6", "space_group": "C2/c", "property": "band gap", "method": {"name": "HSE06, without phonons or spin–orbit coupling, but for the values that name the coupling", "program": "dft", "known_error": "In our tests on 150 semiconductors to which it gave 1 to 4 eV, HSE06 missed the measured gap by 0.3 eV on average, and was up to about 1 eV too narrow in ionic ones."}, "notes": ["HSE06's band edges were sought on its k-mesh, at points where the ground state's bands lie at or near their edges, and where its own levels pointed to a narrower gap. So a place that symmetry doesn't fix is usually taken from those bands, and is only rough.", "The change that spin–orbit coupling makes to the gap is from HSE06 made self-consistent with it.", "In our tests on 16 gaps under 4 eV, HSE06 with the coupling was 0.2 eV narrower than measured on average, and it can be 1 eV narrower in an ionic crystal.", "Coordinates of k are in the reciprocal axes of the conventional cell."], "values": {"band_gap_eV": 2.22, "gap_type": "indirect", "valence_top_at": "zone-boundary point k = (1, 0, 0)", "conduction_bottom_at": "near k = (0.52, 0, −0.4)", "least_direct_gap_eV": 2.59, "least_direct_gap_at": "near k = (0.59, 0, −0.41)", "band_gap_with_spin_orbit_eV": 2.1, "least_direct_gap_with_spin_orbit_eV": 2.41}, "structure": {"cell": {"a": 12.234, "b": 11.726, "c": 6.556, "beta": 101.14}, "sites": [["Bi", "4e", 0, 0.1017, 0.25], ["In", "4e", 0, 0.7136, 0.25], ["Al", "8f", 0.1892, 0.4137, 0.2978], ["S", "8f", 0.1226, 0.1018, 0.6537], ["S", "8f", 0.1267, 0.2598, 0.1056], ["S", "8f", 0.1386, 0.4256, 0.6134]], "relaxed_in": "r²SCAN", "starting_structure": "a calculated one from the Alexandria database"}, "ground_state": {"method": "r²SCAN", "program": "dft", "energy_above_hull_meV_per_atom": 35, "band_gap_eV": 1.76, "band_gap_with_spin_orbit_eV": 1.68, "magnetic_order": "none"}, "run_times": {"this_property": ["HSE06 single point with band energies, 2 runs (20 atoms): 22 s (8 k-points, bands at 2 k-points) and 36 s (24 k-points, bands at 5 k-points) on 16 vCPUs (AMD EPYC).", "HSE06+SOC single point with band energies (20 atoms, 8 k-points, bands at 2 k-points): 1.9 min on 32 vCPUs (AMD EPYC).", "Together these used 78 vCPU-minutes."]}}